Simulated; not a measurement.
{"material": "amorphous Ta₅₇Si₃₀Al₁₃ oxide", "family": "optical oxide films and glasses", "design": {"base": "Ta", "second": "Si", "second_percent": 30, "third": "Al", "third_percent": 13, "fourth": null, "fourth_percent": 0}, "nominal_atomic_percent": {"Al": 4.04, "O": 68.94, "Si": 9.32, "Ta": 17.7}, "method": "One cell of this glass, which learned potentials quenched from the melt and DFT then relaxed. One cell's values scatter about the glass's. Springs kept the hot anions from pairing. So fast a quench leaves more disorder than a real glass has, and the composition may really crystallise or unmix. VASP then calculated the cells in r²SCAN+rVV10 at one k-point, without spin. A cell counts as relaxed if no force is over 0.15 eV/Å. A learned potential proposes how the ions follow a strain or a field, and directions in which it slides are pinned. That can leave one cell's modulus a fifth too high. The moduli are Voigt's averages, an upper bound. Neighbours are counted within 1.32 times the cation's usual distance to its three nearest anions, and their means are over the cations. The mean bond length averages each kind of bond's median. The formation energy is from the elements' crystals and molecules, whose runs had their own cutoff and k-meshes, with no correction. The electrons' responses are plain r²SCAN's. The spectrum is of independent electrons on a finer mesh, with the empty bands raised by HSE06's shift. Tauc's line is fitted where α is 30,000 to 200,000 per cm, and no gap is given where it ends well below the cells' lowest transitions. The index is at 633 nm, from ε∞ in a finite field, with that spectrum's dispersion.", "check_against_measurements": {"summary": "Against measurements on dense films and bulk glasses of oxides and oxynitrides, this method's mean error, and its root-mean-square error in a change, were: density 1% low and 5% (45 cases); Young's modulus 18% low and 21% (29 cases); index 1% high and 3% (34 cases); dielectric constant κ 3% low and 37% (76 cases); Tauc gap 13% low and 23% (31 cases, and 1 with no value). Over amorphous materials of all sorts, they were 1% high and 2% for 50 bond lengths, and 1% high and 13% for 53 coordination numbers. No formation energy or thermal conductivity was compared.", "properties": {"density": {"bar": "met", "least_change_taken_as_resolved": "12%"}, "Young's modulus": {"bar": "missed, with an error in a change of 21% (23% among films), against a bar of 11% and 64% for predicting no change", "least_change_taken_as_resolved": "26%"}, "refractive index": {"bar": "missed, with an error in a change of 4.1% among films, against a bar of 3.5% and 19% for predicting no change", "least_change_taken_as_resolved": "7%"}, "dielectric constant κ": {"bar": "missed, with an error in a change of 37% (45% among films), against a bar of 15% and 90% for predicting no change", "least_change_taken_as_resolved": "57%"}, "Tauc gap": {"bar": "missed, with an error in a change of 23%, against a bar of 9% and 39% for predicting no change", "least_change_taken_as_resolved": "26%"}, "mean bond length": {"bar": "missed, with an error in a change of 2.7% among films, against a bar of 2% and 22% for predicting no change", "least_change_taken_as_resolved": "4%"}, "mean coordination number": {"bar": "missed, with an error in a change of 13% (15% among films), against a bar of 10% and 69% for predicting no change", "least_change_taken_as_resolved": "17%"}}}, "atoms_in_the_cell": {"Al": 4, "O": 71, "Si": 10, "Ta": 18}, "density_g_per_cm3": 5.246, "youngs_modulus_gpa": 75.195, "mean_coordination": 4.875, "mean_bond_length_angstrom": 1.844, "formation_energy_ev_per_atom": -3.017, "bulk_modulus_gpa": 69.2, "shear_modulus_gpa": 28.507, "failures": [], "structure_from_the_learned_potential": {"cubic_cell_side_angstrom": 11.508, "positions_angstrom": {"Al": [[1.758, 8.621, 5.447], [8.777, 5.536, 7.904], [6.756, 0.25, 7.237], [3.572, 7.195, 7.066]], "O": [[2.785, 8.773, 7.171], [10.855, 10.449, 4.019], [10.817, 2.217, 8.465], [1.935, 4.209, 1.267], [6.76, 11.0, 8.841], [3.851, 4.207, 9.673], [1.041, 0.847, 3.972], [10.209, 7.414, 5.754], [6.234, 8.362, 4.106], [9.413, 0.009, 9.566], [8.766, 2.888, 1.672], [2.644, 9.955, 4.579], [6.836, 5.905, 4.735], [10.11, 2.955, 11.057], [0.413, 8.198, 11.405], [1.514, 3.449, 10.013], [2.843, 1.537, 11.399], [3.905, 5.313, 0.308], [10.035, 8.167, 2.075], [4.646, 6.955, 5.732], [4.57, 6.808, 2.504], [7.71, 3.598, 3.989], [4.488, 2.884, 1.017], [9.333, 5.061, 6.354], [7.366, 5.541, 2.173], [5.188, 10.302, 3.079], [0.219, 8.369, 8.838], [11.377, 5.668, 10.351], [5.303, 0.446, 0.282], [6.948, 8.088, 1.249], [2.006, 7.194, 1.516], [2.958, 2.366, 7.73], [4.984, 7.346, 8.433], [0.505, 9.354, 6.503], [3.027, 7.389, 10.536], [7.645, 1.725, 11.057], [9.732, 7.026, 8.446], [8.073, 9.961, 3.009], [7.251, 0.84, 1.957], [3.046, 5.942, 8.242], [2.255, 9.881, 10.142], [9.93, 1.432, 3.802], [9.08, 6.599, 11.327], [5.955, 6.451, 10.754], [9.358, 5.708, 3.848], [7.691, 4.282, 11.277], [1.475, 9.878, 1.675], [0.53, 4.504, 7.98], [6.947, 7.82, 6.596], [2.083, 6.898, 5.844], [6.557, 10.459, 5.998], [7.117, 0.897, 4.4], [10.222, 10.638, 1.47], [8.385, 0.938, 7.175], [3.538, 0.722, 2.341], [0.26, 11.101, 8.406], [2.433, 4.366, 6.185], [3.496, 1.051, 5.42], [9.367, 8.977, 10.868], [7.128, 5.865, 8.26], [10.926, 0.579, 6.088], [9.347, 4.397, 9.033], [7.557, 10.614, 0.006], [2.473, 5.29, 3.747], [0.818, 8.224, 3.936], [5.308, 1.194, 7.252], [9.277, 9.779, 7.746], [4.052, 9.005, 0.99], [7.347, 8.387, 9.146], [2.955, 11.332, 7.71], [0.162, 5.281, 5.009]], "Si": [[1.757, 5.439, 5.193], [6.141, 7.242, 5.306], [6.911, 0.573, 0.407], [4.092, 1.314, 0.923], [7.829, 5.204, 3.697], [6.616, 7.376, 8.134], [11.032, 0.469, 4.519], [8.586, 2.95, 0.067], [10.173, 5.835, 5.25], [3.742, 1.112, 7.09]], "Ta": [[8.232, 1.965, 3.232], [10.108, 0.638, 7.878], [5.382, 8.46, 2.227], [2.248, 8.818, 0.208], [8.167, 10.093, 9.561], [11.483, 9.264, 2.694], [8.889, 9.475, 1.253], [2.326, 4.11, 8.101], [2.943, 5.755, 1.99], [4.234, 6.15, 9.957], [6.713, 10.569, 4.166], [10.981, 3.806, 9.565], [1.731, 10.022, 8.295], [7.435, 6.039, 0.354], [10.663, 7.36, 10.307], [2.774, 0.165, 3.977], [2.946, 3.493, 11.358], [10.507, 8.466, 7.301]]}}, "structure_relaxed_by_dft": {"cubic_cell_side_angstrom": 11.482, "positions_angstrom": {"Al": [[1.733, 8.568, 5.44], [8.765, 5.534, 7.897], [6.756, 0.298, 7.26], [3.551, 7.168, 7.05]], "O": [[2.774, 8.733, 7.181], [10.783, 10.352, 4.037], [10.829, 2.24, 8.441], [1.93, 4.206, 1.232], [6.757, 11.035, 8.864], [3.859, 4.19, 9.619], [1.12, 0.676, 3.958], [10.196, 7.4, 5.751], [6.171, 8.368, 4.11], [9.428, 0.031, 9.546], [8.752, 2.886, 1.672], [2.683, 9.802, 4.567], [6.814, 5.903, 4.713], [10.107, 2.948, 11.037], [0.387, 8.22, 11.437], [1.513, 3.46, 9.966], [2.869, 1.529, 11.275], [3.911, 5.3, 0.286], [9.947, 8.096, 2.096], [4.611, 6.906, 5.713], [4.574, 6.826, 2.462], [7.719, 3.592, 3.989], [4.494, 2.867, 0.987], [9.302, 5.056, 6.342], [7.325, 5.519, 2.163], [5.032, 10.362, 3.23], [0.222, 8.368, 8.835], [11.356, 5.674, 10.353], [5.309, 0.422, 0.252], [6.909, 8.073, 1.231], [2.016, 7.191, 1.521], [2.919, 2.332, 7.665], [4.96, 7.339, 8.397], [0.517, 9.354, 6.502], [3.021, 7.402, 10.534], [7.642, 1.719, 11.026], [9.715, 7.024, 8.439], [7.939, 9.926, 2.976], [7.231, 0.841, 1.969], [3.02, 5.932, 8.228], [2.241, 9.886, 10.146], [9.962, 1.372, 3.748], [9.05, 6.595, 11.3], [5.938, 6.447, 10.697], [9.33, 5.722, 3.83], [7.673, 4.273, 11.235], [1.478, 9.866, 1.732], [0.515, 4.53, 7.951], [6.911, 7.817, 6.573], [2.053, 6.86, 5.857], [6.576, 10.461, 6.041], [7.097, 0.928, 4.413], [10.182, 10.559, 1.505], [8.374, 0.991, 7.184], [3.492, 0.726, 2.255], [0.278, 11.096, 8.378], [2.432, 4.339, 6.153], [3.536, 0.955, 5.368], [9.346, 8.961, 10.844], [7.118, 5.873, 8.244], [10.91, 0.581, 6.053], [9.324, 4.392, 9.022], [7.557, 10.589, 0.012], [2.478, 5.287, 3.732], [0.78, 8.157, 3.939], [5.303, 1.228, 7.237], [9.254, 9.789, 7.721], [4.029, 9.067, 1.028], [7.318, 8.404, 9.121], [2.992, 11.284, 7.688], [0.152, 5.248, 4.979]], "Si": [[1.743, 5.413, 5.173], [6.104, 7.224, 5.291], [6.909, 0.574, 0.412], [4.085, 1.292, 0.862], [7.808, 5.192, 3.682], [6.596, 7.382, 8.117], [11.059, 0.407, 4.486], [8.578, 2.948, 0.065], [10.146, 5.825, 5.235], [3.742, 1.094, 7.032]], "Ta": [[8.251, 1.956, 3.234], [10.112, 0.667, 7.845], [5.359, 8.48, 2.248], [2.235, 8.83, 0.237], [8.171, 10.099, 9.549], [11.425, 9.195, 2.686], [8.822, 9.406, 1.268], [2.314, 4.085, 8.064], [2.942, 5.731, 1.969], [4.207, 6.153, 9.918], [6.652, 10.584, 4.206], [10.973, 3.828, 9.558], [1.745, 10.002, 8.285], [7.402, 6.027, 0.346], [10.637, 7.37, 10.295], [2.885, 0.017, 3.907], [2.965, 3.481, 11.301], [10.485, 8.465, 7.287]]}}, "run_times": ["melt and quench on the learned potential PET-MAD-S 1.6 (with VASP's single points, to correct its pressure), 6 runs (100 to 103 atoms): 5,727 to 9,201 s each on 4 vCPUs (AMD EPYC).", "r²SCAN+rVV10 relaxation in VASP, 6 runs (100 to 103 atoms): 589 to 1,818 s each on 16 vCPUs (AMD EPYC, Intel Xeon).", "r²SCAN response to a field in VASP, 4 runs (100 to 103 atoms): 1,366 to 3,532 s each on 16 vCPUs (AMD EPYC, Intel Xeon).", "r²SCAN response to a field in VASP (again, by damped steps, as the Born charges had missed their sum rule), 3 runs (100 to 103 atoms): 2,712 to 4,162 s each on 16 vCPUs (AMD EPYC, Intel Xeon).", "r²SCAN+rVV10 force constants in VASP, 4 runs (100 to 103 atoms): 509 to 880 s each on 16 vCPUs (AMD EPYC, Intel Xeon).", "r²SCAN+rVV10 elastic constants in VASP, 6 runs (100 to 103 atoms): 1,128 to 1,277 s each on 16 vCPUs (AMD EPYC, Intel Xeon).", "HSE06 levels in VASP, 4 runs (100 to 103 atoms): 220 to 244 s each on 16 vCPUs (AMD EPYC, Intel Xeon).", "r²SCAN optical spectrum in VASP, 4 runs (100 to 103 atoms): 525 to 806 s each on 16 vCPUs (AMD EPYC)."]}